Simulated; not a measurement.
{"formula": "Mn(H2PO4)2·2H2O", "space_group": "P2_1/c", "property": "phonon spectrum", "method": {"name": "harmonic phonons by finite displacements in r²SCAN+U+rVV10", "program": "The DFT code for the forces and phonopy 4.13 for the interpolation, with our own scripts for the force constants and sums", "known_error": "In our tests of r²SCAN on magnetic insulators, mostly with a U, the highest optical frequency at Γ, without any longitudinal shift, was typically 1% from the measured one and at worst 35% (17 crystals), and the entropy, which lacks the spins' part, up to 22% too low (4)."}, "notes": ["The force constants are from frozen waves at 8 distinct wavevectors, on a superlattice that is at least 10 Å across.", "The LO–TO splitting is from Born charges and ε∞ found by perturbation theory with PBEsol+U, on the crystal as relaxed in PBEsol+U, with a U of 3.9 eV on Mn, so the longitudinal modes and the highest frequency are less sure than the rest.", "The optical frequencies at Γ are without the shift of the longitudinal modes.", "The sums over the modes are given whether or not the crystal survives to each temperature, and leave out anharmonicity, thermal expansion and the spins' part.", "An instability between the calculated wavevectors could be missed, as could a weak one to a uniform strain.", "The Debye temperature is that of a Debye spectrum with the same mean frequency, and can lie far from the usual one, which rests on the sound waves.", "The dispersion's lines are in the reciprocal axes of the conventional cell, and run from Γ up to the wave that doubles the primitive cell. A point with * is interpolated, which is least sure for the lowest branches, and can make a real mode imaginary. At ζ = 0 the longitudinal modes have their shift for that direction. Only the lowest and the highest modes are listed, and … stands for the rest.", "Wavevectors q are in the reciprocal axes of the conventional cell.", "The remaining notes are on the crystal's structure and ground state.", "In our tests on oxides of divalent Mn or Ni, the gap in r²SCAN with a U was mostly too narrow, by up to 1.8 eV.", "r²SCAN+U+rVV10 can choose the wrong magnetic order, or give one to a crystal that really has none."], "caution": "Some of these results are doubtful; see the notes after them.", "values": {"has_imaginary_modes": false, "highest_frequency_cm-1": 3415, "optical_frequencies_at_gamma_cm-1": [65, 76, 79, 79, 85, 93, 97, 100, 102, 104, 122, 128, 129, 134, 146, 149, 156, 160, 165, 181, 195, 197, 206, 228, 234, 241, 245, 248, 250, 258, 277, 286, 292, 296, 304, 321, 348, 349, 364, 369, 370, 392, 394, 405, 406, 436, 451, 487, 492, 498, 499, 502, 515, 516, 520, 547, 548, 566, 567, 621, 639, 641, 644, 719, 727, 732, 744, 882, 884, 885, 887, 896, 900, 916, 921, 938, 946, 954, 955, 963, 963, 970, 972, 978, 986, 992, 994, 1037, 1055, 1070, 1106, 1109, 1113, 1129, 1130, 1218, 1222, 1222, 1224, 1229, 1233, 1283, 1326, 1671, 1675, 1676, 1676, 2814, 2816, 2866, 2888, 2994, 2995, 3025, 3047, 3134, 3143, 3144, 3187, 3366, 3368, 3384, 3387], "highest_longitudinal_frequency_at_gamma_cm-1": 3415, "frequencies_at_zone_boundary_cm-1": {"q = (0, 1/2, 0)": [44, 44, 58, 58, 78, 78, 87, 87, 94, 94, 100, 100, 102, 102, 125, 125, 138, 138, 148, 148, 163, 163, 180, 180, 218, 218, 235, 235, 242, 242, 256, 256, 272, 272, 279, 279, 304, 304, 342, 342, 363, 363, 375, 375, 385, 385, 404, 404, 447, 447, 491, 491, 498, 498, 515, 515, 519, 519, 549, 549, 567, 567, 631, 631, 642, 642, 723, 723, 742, 742, 883, 883, 888, 888, 903, 903, 916, 916, 946, 946, 952, 952, 961, 961, 973, 973, 985, 985, 991, 991, 1045, 1045, 1102, 1102, 1121, 1121, 1130, 1130, 1221, 1221, 1223, 1223, 1231, 1231, 1321, 1321, 1673, 1673, 1678, 1678, 2815, 2815, 2893, 2893, 2994, 2994, 3035, 3035, 3139, 3139, 3187, 3187, 3376, 3376, 3388, 3388], "q = (0, 0, 1/2)": [57, 57, 63, 63, 77, 77, 89, 89, 102, 102, 112, 112, 114, 114, 120, 120, 131, 131, 148, 148, 156, 156, 192, 192, 208, 208, 227, 227, 232, 232, 270, 270, 280, 280, 288, 288, 294, 294, 327, 327, 358, 358, 372, 372, 379, 379, 422, 422, 430, 430, 493, 493, 500, 500, 522, 522, 534, 534, 549, 549, 552, 552, 632, 632, 643, 643, 725, 725, 733, 733, 882, 882, 888, 888, 901, 901, 913, 913, 948, 948, 956, 956, 963, 963, 968, 968, 978, 978, 994, 994, 1071, 1071, 1093, 1093, 1110, 1110, 1150, 1150, 1222, 1222, 1224, 1224, 1257, 1257, 1285, 1285, 1672, 1672, 1676, 1676, 2848, 2848, 2865, 2865, 3008, 3008, 3059, 3059, 3138, 3138, 3178, 3178, 3367, 3367, 3391, 3391], "q = (0, 1/2, 1/2)": [59, 59, 66, 66, 67, 67, 91, 91, 93, 93, 107, 107, 110, 110, 127, 127, 135, 135, 150, 150, 177, 177, 192, 192, 205, 205, 209, 209, 243, 243, 268, 268, 273, 273, 286, 286, 297, 297, 338, 338, 353, 353, 368, 368, 381, 381, 423, 423, 429, 429, 493, 493, 499, 499, 520, 520, 538, 538, 547, 547, 554, 554, 634, 634, 641, 641, 727, 727, 732, 732, 883, 883, 887, 887, 901, 901, 915, 915, 948, 948, 954, 954, 965, 965, 965, 965, 980, 980, 993, 993, 1066, 1066, 1094, 1094, 1117, 1117, 1142, 1142, 1223, 1223, 1223, 1223, 1267, 1267, 1278, 1278, 1673, 1673, 1676, 1676, 2850, 2850, 2862, 2862, 3013, 3013, 3040, 3040, 3150, 3150, 3175, 3175, 3375, 3375, 3385, 3385], "q = (1/2, 0, 0)": [64, 67, 70, 75, 77, 94, 97, 100, 102, 105, 108, 110, 114, 120, 126, 133, 136, 137, 140, 157, 161, 166, 174, 190, 201, 205, 223, 227, 243, 259, 260, 263, 267, 272, 277, 301, 318, 321, 328, 338, 345, 356, 363, 379, 387, 393, 406, 412, 422, 448, 475, 481, 504, 507, 513, 514, 518, 526, 545, 551, 558, 560, 621, 631, 641, 651, 727, 730, 735, 738, 882, 882, 883, 888, 900, 901, 912, 920, 930, 942, 949, 956, 964, 969, 972, 980, 983, 994, 999, 1007, 1064, 1066, 1068, 1073, 1113, 1116, 1122, 1142, 1216, 1219, 1224, 1233, 1239, 1247, 1282, 1298, 1674, 1678, 1679, 1684, 2816, 2822, 2867, 2877, 2991, 2996, 3028, 3074, 3131, 3161, 3176, 3178, 3370, 3370, 3374, 3388], "q = (1/2, 1/2, 0)": [64, 64, 76, 76, 83, 83, 97, 97, 108, 108, 113, 113, 119, 119, 124, 124, 142, 142, 149, 149, 157, 157, 174, 174, 218, 218, 225, 225, 246, 246, 253, 253, 267, 267, 299, 299, 314, 314, 335, 335, 353, 353, 374, 374, 386, 386, 406, 406, 439, 439, 478, 478, 504, 504, 514, 514, 524, 524, 547, 547, 560, 560, 626, 626, 647, 647, 732, 732, 733, 733, 883, 883, 885, 885, 901, 901, 914, 914, 938, 938, 957, 957, 963, 963, 971, 971, 996, 996, 1000, 1000, 1058, 1058, 1073, 1073, 1118, 1118, 1131, 1131, 1218, 1218, 1227, 1227, 1245, 1245, 1290, 1290, 1676, 1676, 1681, 1681, 2818, 2818, 2873, 2873, 2992, 2992, 3050, 3050, 3144, 3144, 3180, 3180, 3372, 3372, 3380, 3380], "q = (1/2, 0, 1/2)": [68, 68, 83, 83, 84, 84, 97, 97, 104, 104, 114, 114, 117, 117, 128, 128, 135, 135, 151, 151, 158, 158, 193, 193, 213, 213, 225, 225, 238, 238, 263, 263, 277, 277, 287, 287, 298, 298, 328, 328, 352, 352, 374, 374, 380, 380, 417, 417, 430, 430, 496, 496, 506, 506, 520, 520, 526, 526, 545, 545, 553, 553, 631, 631, 642, 642, 731, 731, 736, 736, 882, 882, 887, 887, 898, 898, 922, 922, 938, 938, 951, 951, 963, 963, 979, 979, 992, 992, 1008, 1008, 1054, 1054, 1070, 1070, 1114, 1114, 1124, 1124, 1218, 1218, 1227, 1227, 1264, 1264, 1276, 1276, 1674, 1674, 1685, 1685, 2845, 2845, 2857, 2857, 3007, 3007, 3028, 3028, 3148, 3148, 3173, 3173, 3369, 3369, 3382, 3382], "q = (1/2, 1/2, 1/2)": [68, 68, 78, 78, 85, 85, 96, 96, 104, 104, 107, 107, 121, 121, 127, 127, 131, 131, 157, 157, 180, 180, 188, 188, 196, 196, 225, 225, 255, 255, 260, 260, 269, 269, 288, 288, 292, 292, 335, 335, 349, 349, 372, 372, 381, 381, 418, 418, 430, 430, 497, 497, 503, 503, 519, 519, 526, 526, 546, 546, 553, 553, 632, 632, 642, 642, 730, 730, 737, 737, 883, 883, 886, 886, 898, 898, 921, 921, 944, 944, 951, 951, 965, 965, 968, 968, 998, 998, 1005, 1005, 1057, 1057, 1066, 1066, 1117, 1117, 1124, 1124, 1218, 1218, 1227, 1227, 1267, 1267, 1272, 1272, 1674, 1674, 1685, 1685, 2847, 2847, 2856, 2856, 3013, 3013, 3021, 3021, 3148, 3148, 3173, 3173, 3370, 3370, 3381, 3381]}, "dispersion_cm-1": {"(ζ, 0, 0)": {"ζ = 0": [0, 0, 0, 65, 79, 79, 79, 85, 93, 97, 100, 102, 104, 122, 129, 134, 135, "…", 3218, 3366, 3368, 3384, 3414], "ζ = 1/4*": [42, 51, 64, 73, 76, 83, 85, 88, 93, 101, 105, 108, 110, 113, 129, "…", 3201, 3369, 3369, 3380, 3400], "ζ = 1/2": [64, 67, 70, 75, 77, 94, 97, 100, 102, 105, 108, 110, 114, 120, 126, "…", 3176, 3178, 3370, 3370, 3374, 3388]}, "(0, ζ, 0)": {"ζ = 0": [0, 0, 0, 65, 76, 79, 79, 85, 93, 97, 99, 102, 104, 122, 128, 129, 137, "…", 3198, 3368, 3384, 3387, 3395], "ζ = 1/4*": [24, 30, 51, 59, 75, 76, 82, 85, 93, 96, 99, 100, 102, 119, 125, "…", 3193, 3370, 3382, 3386, 3392], "ζ = 1/2": [44, 44, 58, 58, 78, 78, 87, 87, 94, 94, 100, 100, 103, 103, 125, 125, 138, 138, 148, 148, 163, 163, 180, 180, 218, 218, 235, 235, 242, 242, "…", 3035, 3035, 3139, 3139, 3187, 3187, 3376, 3376, 3388, 3388]}, "(0, 0, ζ)": {"ζ = 0": [0, 0, 0, 65, 78, 79, 79, 85, 93, 97, 102, 102, 104, 122, 129, 129, 134, "…", 3214, 3366, 3368, 3384, 3404], "ζ = 1/4*": [32, 40, 63, 66, 72, 77, 79, 90, 96, 100, 103, 106, 107, 118, 120, "…", 3202, 3366, 3368, 3386, 3399], "ζ = 1/2": [57, 57, 63, 63, 77, 77, 89, 89, 102, 102, 112, 112, 114, 114, 120, 120, 131, 131, 149, 149, 156, 156, 192, 192, 208, 208, 227, 227, 232, 232, "…", 3059, 3059, 3138, 3138, 3178, 3178, 3367, 3367, 3391, 3391]}}, "density_of_states": {"bin_width_cm-1": 200, "percent_of_modes": [19, 17, 13, 6, 15, 7, 6, 0, 3, 0, 0, 0, 0, 0, 4, 6, 3, 0]}, "mean_frequency_cm-1": 926, "mean_frequency_by_element_cm-1": {"Mn": 182, "H": 1642, "P": 632, "O": 486}, "debye_temperature_of_the_mean_frequency_K": 1776, "widest_gap_cm-1": 1127, "branch_groups": [{"branches": 50, "range_cm-1": [0, 454], "kinetic_energy_percent": {"O": 75, "Mn": 12}}, {"branches": 12, "range_cm-1": [475, 572], "kinetic_energy_percent": {"O": 72, "P": 20}}, {"branches": 4, "range_cm-1": [621, 651], "kinetic_energy_percent": {"H": 87, "O": 11}}, {"branches": 4, "range_cm-1": [719, 744], "kinetic_energy_percent": {"H": 94}}, {"branches": 8, "range_cm-1": [881, 923], "kinetic_energy_percent": {"H": 53, "O": 42}}, {"branches": 12, "range_cm-1": [930, 1010], "kinetic_energy_percent": {"H": 60, "O": 26, "P": 14}}, {"branches": 8, "range_cm-1": [1037, 1183], "kinetic_energy_percent": {"O": 56, "P": 32, "H": 12}}, {"branches": 8, "range_cm-1": [1214, 1326], "kinetic_energy_percent": {"H": 82, "O": 11}}, {"branches": 4, "range_cm-1": [1671, 1687], "kinetic_energy_percent": {"H": 94}}, {"branches": 4, "range_cm-1": [2814, 2904], "kinetic_energy_percent": {"H": 93}}, {"branches": 8, "range_cm-1": [2990, 3218], "kinetic_energy_percent": {"H": 93}}, {"branches": 4, "range_cm-1": [3366, 3415], "kinetic_energy_percent": {"H": 95}}], "zero_point_energy_meV_per_atom": 172.1, "vibrational_free_energy_meV_per_atom": {"50 K": 172, "100 K": 171, "200 K": 164, "298 K": 153, "600 K": 96, "1000 K": -22}, "vibrational_entropy_J_per_K_mol_atoms": {"50 K": 1.1, "100 K": 3.6, "200 K": 8.5, "298 K": 12.8, "600 K": 23.3, "1000 K": 33.2}, "isochoric_heat_capacity_J_per_K_mol_atoms": {"50 K": 2.3, "100 K": 5.2, "200 K": 9.2, "298 K": 12.3, "600 K": 17.7, "1000 K": 20.7}, "isochoric_specific_heat_at_298_K_J_per_g_K": 0.903, "mean_on_site_force_constant_N_per_m": {"Mn": 142, "H": 224, "P": 1052, "O": 437}, "rms_displacement_along_one_axis_at_298_K_Å": {"Mn": 0.101, "H": 0.166, "P": 0.101, "O": 0.132}, "rms_displacement_along_one_axis_at_0_K_Å": {"Mn": 0.047, "H": 0.13, "P": 0.047, "O": 0.068}, "rms_displacement_by_axis_at_298_K_Å": {"Mn": {"a": 0.106, "b": 0.092, "c": 0.097}, "H": {"a": 0.166, "b": 0.165, "c": 0.158}, "P": {"a": 0.104, "b": 0.095, "c": 0.085}, "O": {"a": 0.129, "b": 0.129, "c": 0.117}}}, "structure": {"cell": {"a": 5.261, "b": 10.183, "c": 8.67, "beta": 124.43}, "sites": [["Mn", "2a", 0, 0, 0], ["H", "4e", 0.1205, 0.2235, 0.5096], ["H", "4e", 0.4485, 0.609, 0.0945], ["H", "4e", 0.3962, 0.0458, 0.7194], ["H", "4e", 0.3849, 0.5772, 0.3223], ["P", "4e", 0.0959, 0.7157, 0.8383], ["O", "4e", 0.0232, 0.169, 0.8571], ["O", "4e", 0.1394, 0.17, 0.614], ["O", "4e", 0.1371, 0.6368, 0.3637], ["O", "4e", 0.4076, 0.6424, 0.9741], ["O", "4e", 0.4917, 0.0363, 0.2198]], "relaxed_in": "r²SCAN+U+rVV10 (U = 1.7 eV on Mn)", "starting_structure": "a measured one from the Crystallography Open Database"}, "ground_state": {"method": "r²SCAN+U+rVV10", "program": "dft", "energy_above_hull_meV_per_atom": 0, "magnetic_order": "antiferromagnetic"}, "notes_on_the_results": {"notes": ["The zone's boundary is listed only where a wave doubles the cell. The softest mode there has 62% of its kinetic energy on O, 22% on P and 14% on Mn. O moves furthest.", "The displacements are rough, since they rest on long waves that slide layers, chains or molecules past one another.", "The forces are those of its calculated antiferromagnetic order at 0 K."]}, "run_times": {"this_property": ["r²SCAN+U+rVV10 single point, 296 runs (spin-polarised): from 10 s (42 atoms, 32 k-points) to 1.7 min (84 atoms, 16 k-points) on 16 vCPUs, summing to 3.5 h.", "PBEsol+U single point (42 atoms, 36 k-points, spin-polarised): 12 s on 16 vCPUs (AMD EPYC).", "PBEsol+U relaxation, 2 runs (42 atoms, spin-polarised): 29 s (108 k-points, 2 steps) and 36 s (36 k-points, 12 steps) on 16 vCPUs (AMD EPYC).", "PBEsol+U single point with band energies, 3 runs (42 atoms, 108 k-points, spin-polarised): from 25 s (bands at 15 k-points) to 53 s (bands at 106 k-points) on 16 vCPUs (AMD EPYC), summing to 1.9 min.", "PBEsol+U DFPT permittivity and Born charges with their ground state (42 atoms, 36 k-points, further k-points of its own for the field's response, spin-polarised): 2.2 min on 16 vCPUs (Intel Xeon).", "phonopy, phonon spectrum and thermal properties from given force constants (42 atoms): 19 s on 4 vCPUs (AMD EPYC).", "phonopy, phonon density of states from given force constants (42 atoms): 7 s on 4 vCPUs (AMD EPYC).", "phonopy, phonon dispersion from given force constants (42 atoms): 3 s on 4 vCPUs (AMD EPYC).", "Together these used 58 vCPU-hours."]}}